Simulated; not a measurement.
{"formula": "NiFeSe4", "space_group": "P2_1/c", "property": "electronic permittivity and Born charges", "method": {"name": "HSE06 perturbation theory, with the ions held, on the structure from r²SCAN, in its magnetic order", "program": "dft", "known_error": "In our tests of HSE06 on 15 magnetic insulators, beside four in which it gave no value or didn't finish, the electronic permittivity was typically 6% from the measured one, and no crystal's mean error was much over 10%, except in two compounds of Eu, whose values were 20 and 51% too high."}, "notes": ["The indices and the reflectance, at normal incidence, hold well below the gap and above the vibrations, and the polarisability is by Clausius and Mossotti's relation. A single permittivity is a mean over directions, and the single index and the reflectance follow from the mean electronic permittivity. The principal indices are listed lowest first, and the birefringence is their spread.", "Tensors have x along a and y in the plane of a and b, and a Born tensor is that of the atom at its site's listed position, with a row for each direction of the field. An element's sites are numbered in the structure's order.", "The structure's stability wasn't tested in HSE06.", "The remaining notes are on the crystal's structure and ground state.", "r²SCAN's large moments can open a gap in a chalcogenide or pnictide of Fe, Co or Ni that is really a metal, as FeSe is, though a real gap may also be over twice as wide.", "r²SCAN can choose the wrong magnetic order, or give one to a crystal that really has none."], "caution": "Some of these results are doubtful; see the notes after them.", "structure": {"cell": {"a": 5.92, "b": 5.901, "c": 5.89, "beta": 90.31}, "sites": [["Ni", "2a", 0, 0, 0], ["Fe", "2d", 0.5, 0, 0.5], ["Se", "4e", 0.1261, 0.1128, 0.3874], ["Se", "4e", 0.391, 0.6248, 0.3744]], "relaxed_in": "r²SCAN", "starting_structure": "a calculated one from the Alexandria database"}, "values": {"electronic_permittivity": 11.6, "refractive_index": 3.41, "principal_refractive_indices": [3.402, 3.409, 3.417], "birefringence": 0.015, "reflectance_below_the_gap": 0.299, "electronic_polarisability_Å3_per_formula_unit": 19.2, "electronic_permittivity_tensor": [[11.6, 0, -0.1], [0, 11.6, 0], [-0.1, 0, 11.6]], "born_charges_e": [{"site": "Ni", "mean": 1.1, "tensor": [[1.18, 0.01, -0.28], [0.33, 1.05, 0.18], [-0.01, 0.21, 1.07]]}, {"site": "Fe", "mean": -1.41, "tensor": [[-1.45, 0.35, 0.14], [-0.01, -1.33, -0.32], [0.51, -0.01, -1.43]]}, {"site": "Se1", "mean": -0.15, "tensor": [[0.08, 0.34, -0.21], [0.34, -0.32, -0.38], [-0.5, -0.26, -0.21]]}, {"site": "Se2", "mean": 0.31, "tensor": [[0.06, -0.43, 0.29], [-0.16, 0.47, -0.4], [0.25, -0.27, 0.39]]}]}, "ground_state": {"method": "r²SCAN", "program": "dft", "energy_above_hull_meV_per_atom": 20, "magnetic_order": "antiferromagnetic"}, "notes_on_the_results": {"notes": ["Those differ slightly, which adds to the error of any difference between the runs, and can by itself fail a check.", "The field's first k-mesh was too coarse, so HSE06's response is from a finer one.", "Where the gap without exact exchange is narrow or closed, as it is here, HSE06's electronic permittivity can be far off."]}, "run_times": {"this_property": ["HSE06 single point (12 atoms, 36 k-points, spin-polarised): 2.3 min on 16 vCPUs (Intel Xeon).", "HSE06 DFPT permittivity and Born charges with their ground state (12 atoms, 36 k-points, spin-polarised): 47 min on 32 vCPUs (Intel Xeon).", "PBEsol+U single point (12 atoms, 48 k-points, spin-polarised): 39 s on 4 vCPUs (Intel Xeon).", "PBEsol+U single point (12 atoms, 200 k-points, spin-polarised): 36 s on 16 vCPUs (Intel Xeon).", "PBEsol+U single point with band energies, 2 runs (12 atoms, 200 k-points, spin-polarised): 49 s (bands at 112 k-points) and 80 s (bands at 345 k-points) on 16 vCPUs (Intel Xeon).", "HSE06 DFPT permittivity and Born charges with their ground state (12 atoms, 180 k-points, further k-points of its own for the field's response, spin-polarised): 39 min on 32 vCPUs (AMD EPYC).", "Together these used 47 vCPU-hours."]}}